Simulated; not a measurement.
{"formula": "NH4(HCl)4Cl", "space_group": "I4_1/a", "property": "spin–orbit splittings at the band edges", "method": {"name": "r²SCAN with spin–orbit coupling", "program": "dft", "known_error": "In our tests on 11 semiconductors with no atom heavier than tellurium, r²SCAN's split-off energies were typically 5% under the measured ones (in Carrier and Wei, arXiv:cond-mat/0403409), while its gaps are usually too narrow, and its spin splittings have had only one test against measurement (Sakano et al., arXiv:1205.3005)."}, "notes": ["The bands, and so the gap, were made self-consistent with spin–orbit coupling, with no atom moved.", "The crystal has an inversion, which with time reversal keeps every level twofold, so no band's spins are split.", "Coordinates of k are in the reciprocal axes of the conventional cell.", "The remaining notes are on the crystal's structure and ground state.", "In a crystal of molecules, the gap in r²SCAN+rVV10 was typically 35 to 45% narrower than by G₀W₀ in our tests."], "values": {"r²SCAN_gap_without_the_coupling_eV": 6.28, "r²SCAN_gap_with_the_coupling_eV": 6.27, "valence_top_at": "near k = (0.46, 0.37, 0.08)", "conduction_bottom_at": "Γ", "valence_spin_splitting_meV": 0, "valence_spin_splitting_coefficient_α_eV_Å": 0, "conduction_spin_splitting_meV": 0, "conduction_spin_splitting_coefficient_α_eV_Å": 0}, "structure": {"origin_choice": 2, "cell": {"a": 7.642, "c": 16.432}, "sites": [["N", "4a", 0, 0.25, 0.125], ["H", "16f", 0.0755, 0.1702, 0.089], ["H", "16f", 0.1323, 0.4092, 0.6926], ["Cl", "4b", 0, 0.25, 0.625], ["Cl", "16f", 0.2247, 0.0185, 0.2595]], "relaxed_in": "r²SCAN+rVV10", "starting_structure": "a guess, made by putting other elements into another crystal's structure, and relaxing or resizing it with learned potentials"}, "ground_state": {"method": "r²SCAN+rVV10", "program": "dft", "energy_above_hull_meV_per_atom": 14, "magnetic_order": "none"}, "notes_on_the_results": {"notes": ["Without the coupling, neither edge is a threefold level that lies clear of the other bands, so no split-off energy is given."]}, "run_times": {"this_property": ["r²SCAN single point (28 atoms, 3×3×3 k-mesh): 12 s on 4 vCPUs (Intel Xeon).", "r²SCAN single point (28 atoms, 75 k-points): 8 s on 16 vCPUs (Intel Xeon).", "r²SCAN single point with band energies, 3 runs (28 atoms, 3×3×3 k-mesh): from 6 s (bands at 15 k-points) to 7 s (bands at 18 k-points) on 16 vCPUs (Intel Xeon), summing to 20 s.", "r²SCAN+SOC single point with band energies (28 atoms, 3×3×3 k-mesh, with a search for the band edges over many further k-points): 16 s on 16 vCPUs (Intel Xeon).", "Together these used 13 vCPU-minutes."]}}